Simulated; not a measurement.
{"formula": "BaTeO3", "space_group": "P2_1/c", "property": "Bader charges", "method": {"name": "r²SCAN, with Bader's analysis of the density", "program": "our DFT code", "known_error": "In our tests on over 100 crystals, our DFT code's and VASP's mean charges of an element differed by 0.01 e in the median, and by about 0.3 e at most, in perchlorates, where our DFT code's match a calculation with all the electrons."}, "notes": ["A Bader charge is not an oxidation state: in a salt it's usually smaller, and in an alloy it also counts how the atoms share the space.", "Our own script averages the atoms' charges, and gives any maximum of the density on a bond between two like atoms of a non-metal or metalloid to those atoms.", "The values leave out spin–orbit coupling.", "The remaining notes are on the crystal's structure and ground state.", "The gap in r²SCAN is typically 20 to 30% too narrow, by our tests."], "structure": {"cell": {"a": 7.158, "b": 7.575, "c": 9.009, "beta": 126.49}, "sites": [["Ba", "4e", 0.1416, 0.1344, 0.3697], ["Te", "4e", 0.367, 0.6689, 0.6061], ["O", "4e", 0.1021, 0.6863, 0.9868], ["O", "4e", 0.228, 0.0228, 0.9471], ["O", "4e", 0.3859, 0.5958, 0.8125]], "relaxed_in": "r²SCAN", "starting_structure": "a calculated one from the Alexandria database"}, "values": {"mean_charges_e": {"Ba": 1.65, "Te": 2.23, "O": -1.29}, "mean_basin_volumes_Å3": {"Ba": 24.5, "Te": 21.1, "O": 17.5}}, "ground_state": {"method": "r²SCAN", "program": "our DFT code", "energy_above_hull_meV_per_atom": 7, "magnetic_order": "none"}, "notes_on_the_results": {"notes": ["The remaining notes are on the crystal's structure and ground state.", "The crystal lies 7 meV per atom above another structure of this formula, a measured one (COD 1524714) in space group P2_1/m."]}, "run_times": {"this_property": ["Our DFT code, r²SCAN single point with Bader charges (20 atoms, 96 k-points): 15 s on 16 vCPUs (AMD EPYC)."]}}